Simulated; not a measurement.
{"formula": "LuRu2Si2", "space_group": "I4/mmm", "property": "Bader charges", "method": {"name": "r²SCAN, with Bader's analysis of the density", "program": "our DFT code", "known_error": "In our tests on over 100 crystals, our DFT code's and VASP's mean charges of an element differed by 0.01 e in the median, and by about 0.3 e at most, in perchlorates, where our DFT code's match a calculation with all the electrons."}, "notes": ["A Bader charge is not an oxidation state: in a salt it's usually smaller, and in an alloy it also counts how the atoms share the space.", "Our own script averages the atoms' charges, and gives any maximum of the density on a bond between two like atoms of a non-metal or metalloid to those atoms.", "Electrons between the atoms, as in an electride, count as an atom's unless the density has a maximum there."], "structure": {"cell": {"a": 4.14, "c": 9.404}, "sites": [["Lu", "2a", 0, 0, 0], ["Ru", "4d", 0, 0.5, 0.25], ["Si", "4e", 0, 0, 0.3693]], "relaxed_in": "r²SCAN", "starting_structure": "a measured one from the Crystallography Open Database"}, "values": {"mean_charges_e": {"Lu": 1.78, "Ru": -1.2, "Si": 0.31}, "mean_basin_volumes_Å3": {"Lu": 14.3, "Ru": 19.5, "Si": 13.6}}, "ground_state": {"method": "r²SCAN", "program": "our DFT code", "energy_above_hull_meV_per_atom": 0, "magnetic_order": "none"}, "run_times": {"this_property": ["Our DFT code, r²SCAN single point with Bader charges (5 atoms, 1,152 k-points): 15 s on 4 vCPUs (AMD EPYC)."]}}